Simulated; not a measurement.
{"formula": "CuSCN", "space_group": "Pbca", "property": "relaxed structure and ground state", "method": {"name": "RPBE", "program": "dft", "in_general": "The crystal is relaxed with density functional theory in a plane-wave PAW code, using RPBE, a GGA functional, with spin. DFT starts from a learned potential's guess (PET-MAD or PET-OMat) where that lies near the starting structure, and from the starting structure too where the guess goes far. A few collinear magnetic orders are tried wherever a moment survives, and the relaxation keeps the starting symmetry unless such an order lowers it. All this is at 0 K, for perfectly ordered crystals, without zero-point energy, spin–orbit coupling, a Hubbard U or long-range dispersion forces."}, "structure": {"cell": {"a": 6.915, "b": 11.133, "c": 7.436}, "sites": [["Cu", "8c", 0.1518, 0.1862, 0.1548], ["C", "8c", 0.14, 0.5756, 0.7942], ["N", "8c", 0.1272, 0.0214, 0.2323], ["S", "8c", 0.1623, 0.7147, 0.8784]], "relaxed_in": "RPBE", "starting_structure": "a calculated one from the Materials Project", "before_relaxation": {"space_group": "Pbca", "cell": {"a": 6.659, "b": 11.005, "c": 7.223}, "sites": [["Cu", "8c", 0.1363, 0.1841, 0.1561], ["C", "8c", 0.1397, 0.5782, 0.7954], ["N", "8c", 0.118, 0.0194, 0.2319], ["S", "8c", 0.1738, 0.7165, 0.8825]]}}, "values": {"volume_Å3_per_atom": 17.89, "density_g_per_cm3": 2.82, "formation_energy_eV_per_atom": 0.215, "band_gap_eV": 2.33, "least_direct_gap_eV": 2.33, "magnetic_order": "none"}, "notes_on_the_results": {"notes": ["Relaxed CuSCN: space group Pbca, 32 atoms in the primitive cell, 17.89 Å³ per atom, 2.82 g/cm³", "Neighbours: Cu has 1 N at 1.93 Å and 3 S (1 at 2.37, 1 at 2.44 and 1 at 2.45 Å) [CuNS₃ tetrahedron, angles 104 to 115°]. C has 1 N at 1.18 Å and 1 S at 1.68 Å (N–C–S 179°). N has 1 C at 1.18 Å and 1 Cu at 1.93 Å (C–N–Cu 169°). S has 1 C at 1.68 Å and 3 Cu (1 at 2.37, 1 at 2.44 and 1 at 2.45 Å). The shortest Cu–Cu distance is 3.74 Å.", "Formation energy: 0.215 eV per atom, from fcc Cu (space group Fm-3m), graphite (space group P6_3/mmc), N₂ molecules and orthorhombic S₈ (space group Fddd).", "Magnetism: no moments survive from a start with parallel spins.", "Band gap (RPBE): 2.33 eV, direct, at Γ."]}, "run_times": {"this_calculation": ["The learned potential PET-MAD, first guess at the structure, which DFT may not use (32 atoms): 11 s on 4 vCPUs (Intel Xeon).", "RPBE single point, 2 runs (32 atoms): 35 s (24 k-points, spin-polarised) and 37 s (72 k-points) on 4 vCPUs (AMD EPYC).", "RPBE relaxation (32 atoms, 24 k-points, 7 steps): 11 s on 16 vCPUs (AMD EPYC).", "RPBE single point with band energies (32 atoms, 18 k-points, bands at 54 k-points): 17 s on 16 vCPUs (AMD EPYC).", "RPBE single point with band energies (32 atoms, 18 k-points, bands at 4 k-points): 21 s on 4 vCPUs (AMD EPYC).", "Together these used 14 vCPU-minutes."]}}